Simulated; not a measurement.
{"formula": "Tm6UO12", "space_group": "R-3", "property": "point defect", "of": {"defect": "U on Tm's site"}, "method": {"name": "HSE06 supercell at one k-point, with the atoms held where r²SCAN left them after a search in PBEsol, and corrected for its size", "program": "VASP 6.6.1, with our DFT code for the band gap and the permittivities, and pydefect 0.10.1 for the correction"}, "notes": ["Charges from +3 to +1 were calculated, in a supercell of 76 atoms whose images lie 9.8 Å apart. There, at one mean-value k-point, away from Γ, VASP relaxed eleven defect structures with PBEsol, and then, with r²SCAN, the best at each charge that the defect held. A relaxation stops, often at its first step in the second functional, once it is predicted to gain under 4 meV more in the first or 8 meV in the second, and that gain is counted. One that runs out of steps may have up to 50 meV left. The size correction (after Kumagai and Oba) uses a static permittivity of 13.9 to 15.1 by axis.", "The remaining notes are on the crystal's structure and ground state.", "Tm is calculated as trivalent, with its 4f electrons held in the core, so their moment and levels are left out. Its PAW file is pslibrary's, regenerated with an added f projector that was set by agreement with VASP.", "Tm's empty 4f level may really lie below the conduction band, and narrow the gap.", "Where empty 5f levels set the gap, that in r²SCAN can be far narrower than a hybrid functional's, and we haven't tested it against measurement.", "With spin–orbit coupling a gap in r²SCAN is usually too narrow, so it needn't be nearer the real one than the gap without.", "The ground state's values with spin–orbit coupling are our DFT code's without it, plus the changes that VASP finds in r²SCAN, since our DFT code can't add it with our PAW files that hold 4f electrons in the core."], "caution": "Some of these results are doubtful; see the notes after them.", "structure": {"cell": {"a": 9.787, "c": 9.18}, "sites": [["Tm", "18f", 0.0356, 0.2499, 0.6403], ["U", "3a", 0, 0, 0], ["O", "18f", 0.029, 0.2187, 0.3964], ["O", "18f", 0.0331, 0.1976, 0.8851]], "relaxed_in": "r²SCAN", "starting_structure": "a calculated one from the Open Quantum Materials Database"}, "values": {"stable_charges": null, "transition_levels": null}, "ground_state": {"method": "r²SCAN", "program": "our DFT code", "energy_above_hull_meV_per_atom": 0, "magnetic_order_without_4f_moments": "none"}, "notes_on_the_results": {"notes": ["VASP then ran HSE06 on three of the defect's structures and on the perfect cell, with the atoms held. Those are the states that were stable in r²SCAN or might become so, with any other spin that lay lowest in PBEsol but that neither of the two could hold, and the hybrid hasn't tested any other charge. The valence-band top is the perfect cell's highest level, moved by r²SCAN's step from its k-point to the true top, and the gap of 3.7 eV is HSE06's by our DFT code. These values leave out spin–orbit coupling, which narrows the ground state's gap by 0.18 eV. The 4f electrons of Tm are held in the core, so any band edge, level or trapping that they would bring is left out.", "Its levels in HSE06 aren't settled, since not every run finished soundly.", "Counting from the valence-band top, the study from r²SCAN's energies, in the same gap, has (+3/+2) at 1.64 eV; (+2/+1) at 3.22 eV; (+1/0) not settled.", "These further numbers aren't settled. By HSE06's own states, at +3 and +2, (+3/+2) lies 1.36 eV above the valence-band top.", "The remaining notes are on the crystal's structure and ground state.", "The ground state's band edges weren't searched for again with spin–orbit coupling, so its gap with that may be too wide."], "on_the_method": {"known_error": "This sort of defect wasn't checked systematically, but donors' levels deeper than 0.1 eV were 0.3 eV from measured ones on average, and anion vacancies' 0.5 eV."}}, "run_times": {"this_property": ["Our DFT code, r²SCAN single point (19 atoms, 54 k-points): 11 s on 4 vCPUs (AMD EPYC).", "Our DFT code, HSE06 single point with band energies (19 atoms, 54 k-points, bands at 1 k-point): 93 s on 16 vCPUs (AMD EPYC).", "Our DFT code, r²SCAN single point with band energies (19 atoms, 100 k-points, bands at 4 k-points): 16 s on 4 vCPUs (AMD EPYC).", "Our DFT code, r²SCAN DFPT Γ-point phonons, permittivity and Born charges with their ground state (19 atoms, 81 k-points, 200-point k-mesh for the field's response in a reduced basis): 10 min on 16 vCPUs (AMD EPYC).", "pydefect, finite-size charge corrections, 16 runs: 2 to 3 s each on 4 vCPUs, summing to 37 s.", "Its runs, timed or not, include those on the perfect crystal, and the semilocal search for the defect's structures."]}}